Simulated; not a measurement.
{"formula": "Sr3InAlSn2", "space_group": "Imm2", "property": "optical response and colour of a metal", "method": {"name": "r²SCAN", "program": "dft", "known_error": "In our tests on 21 metals, its reflectance near 633 nm missed the measured one by 4 percentage points in the median, but by 19 to 28 in copper, TiN and AuAl₂, and in an earlier test by 38 in VN."}, "notes": ["The spectrum is that of independent particles, without local fields or spin–orbit coupling. The free electrons' damping isn't calculated, but taken as 0.1 eV. The transitions between bands are smeared by 0.1 eV, and their lifetimes, which would smooth peaks and dips, are left out.", "A reflectance is a flat surface's at normal incidence, and the colour is that of its mirror reflection in daylight. They and ε are means over polarisations. The film is free-standing and has that mean ε, and the sunlight is AM1.5G. The sphere is far smaller than the wavelength, and a value for a range is a mean over photon energy.", "The lowest plasmon is taken as the first energy at which ε₁ rises through zero with an ε₂ under 2, or under 5 if that zero is sharp. The strongest peak of energy loss can lie far higher."], "structure": {"cell": {"a": 4.552, "b": 5, "c": 20.284}, "sites": [["Sr", "2a", 0, 0, 0], ["Sr", "2a", 0, 0, 0.3661], ["Sr", "2b", 0, 0.5, 0.6813], ["In", "2b", 0, 0.5, 0.2448], ["Al", "2b", 0, 0.5, 0.1155], ["Sn", "2a", 0, 0, 0.5408], ["Sn", "2a", 0, 0, 0.8293]], "relaxed_in": "r²SCAN", "starting_structure": "a calculated one from the Open Quantum Materials Database"}, "values": {"unscreened_plasma_energy_of_free_electrons_eV": 2.35, "least_unscreened_plasma_energy_over_polarisations_eV": 1.0, "polarisation_of_plasmon_and_onset": "along a", "lowest_plasmon_eV": 0.64, "interband_onset_eV": 0.62, "width_of_clear_window_above_plasmon_eV": 0.0, "reflectance_percent": {"450 nm": 49, "550 nm": 47, "633 nm": 43, "650 nm": 43}, "permittivity_at_633_nm": {"ε1": 11, "ε2": 16}, "interband_ε2": {"0.5 eV": 4.2, "0.75 eV": 5.0, "1 eV": 12, "1.25 eV": 10, "1.5 eV": 11, "2 eV": 16, "3 eV": 12, "5 eV": 5.1}, "colour_CIELAB": {"L*": 74, "a*": -2, "b*": -3, "C*": 3}, "sunlight_absorbed_by_an_opaque_piece_percent": 57, "daylight_through_a_10_nm_film_percent": 24, "width_of_hyperbolic_range_eV": 0.47, "absorption_of_a_small_sphere_in_water_um2_per_um3": {"400 to 700 nm": 12, "700 to 1350 nm": 4.1}, "mean_interband_ε2_from_800_to_2500_nm": 8.6}, "ground_state": {"method": "r²SCAN", "program": "dft", "energy_above_hull_meV_per_atom": 14, "magnetic_order": "none"}, "notes_on_the_results": {"notes": ["The free electrons' plasma energy is 2.35 eV (2.9 along a, 2.7 along b and 1.0 along c). The plasmon is given for light polarised along a, where the crystal conducts best. With the transitions between bands, the lowest plasmon lies at 0.64 eV, where that polarisation's ε₁ rises through zero and ε₂, with the free electrons' part, is 4.2. With such a loss a zero counts only if its width is under a fifth of its energy, and this one's width is 0.12 eV, which depends on the assumed damping. By axis, the lowest plasmons are: 0.64 eV along a, none under 8 eV (a zero at 0.93 eV is too damped) along b and none under 8 eV (a zero at 0.18 eV is too damped) along c.", "Up to 8 eV, the mean ε₂ of the transitions between bands has a local peak of 20 at 2.2 eV. For light polarised along a, the ε₂ of the transitions between bands first reaches 1 at 0.62 eV. It is over 1 at the plasmon, so no clear window, in which it would stay under 1, opens there.", "At 633 nm, by axis, ε is 15 + 21i along a, 7.3 + 9.0i along b and 12 + 18i along c. Depending on the polarisation, it reflects 49% along a, 34% along b and 47% along c, a contrast of 15 points.", "Between 0.5 and 5 eV, a small sphere of it in water absorbs with its most prominent peak at 0.84 eV, where its cross-section for each volume is 8.1 μm² per μm³ and ε is −2.5 + 3.9i for the polarisation that absorbs most. By 5 eV that cross-section has risen further, to 104. The sphere's plasmon needs ε₁ near −3.5 and a small ε₂.", "From 0.3 eV, the lowest energy that is looked at, to 0.77 eV the crystal is hyperbolic: ε₁ is negative for one polarisation and positive for another, and in both larger in size than ε₂. The loss matters least at 0.36 eV, where ε is −40 + 17i along a, −36 + 30i along b and 19 + 2.6i along c. Its upper end is set by the negative ε₁, and just beyond it ε is −4.5 + 4.7i along b."]}, "run_times": {"this_property": ["r²SCAN single point with independent-particle optics (7 atoms, 320 k-points, 160-point k-mesh for the optics, 115 bands, k·p interpolation between the k-points): 2.5 min on 4 vCPUs (AMD EPYC)."]}}